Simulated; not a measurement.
{"formula": "VMn", "space_group": "Pm-3m", "property": "optical response and colour of a metal", "method": {"name": "r²SCAN", "program": "dft", "known_error": "In our tests on 21 metals, its reflectance near 633 nm missed the measured one by 4 percentage points in the median, but by 19 to 28 in copper, TiN and AuAl₂, and in an earlier test by 38 in VN."}, "notes": ["The spectrum is that of independent particles, without local fields or spin–orbit coupling. The free electrons' damping isn't calculated, but taken as 0.1 eV. The transitions between bands are smeared by 0.1 eV, and their lifetimes, which would smooth peaks and dips, are left out.", "A reflectance is a flat surface's at normal incidence, and the colour is that of its mirror reflection in daylight. They and ε are means over polarisations. The film is free-standing and has that mean ε, and the sunlight is AM1.5G. The sphere is far smaller than the wavelength, and a value for a range is a mean over photon energy. The dip is the lowest clear local minimum from 390 to 750 nm, and its place is only rough.", "These are the figures of the magnetic order that is given, and can change much with that order. The plasma energy and colour can be far off if the moments are false.", "The lowest plasmon is taken as the first energy at which ε₁ rises through zero with an ε₂ under 2, or under 5 if that zero is sharp. The strongest peak of energy loss can lie far higher. Over 8 eV ε₁ often grazes zero, so the plasmon can be many eV wide, and another zero could have counted. Its energy hasn't been tested against measurement.", "The remaining notes are on the crystal's structure and ground state.", "r²SCAN can give a metal moments that are too large, or that the real one lacks, and can choose the wrong order.", "r²SCAN's large moments on V made several metals' volumes over 5% too large in our tests."], "caution": "The crystal's structure or ground state is in some doubt; see the notes after the results.", "values": {"unscreened_plasma_energy_of_free_electrons_eV": 4.74, "lowest_plasmon_eV": 12.65, "interband_onset_eV": null, "reflectance_percent": {"450 nm": 49, "550 nm": 47, "633 nm": 47, "650 nm": 47}, "permittivity_at_633_nm": {"ε1": 7.0, "ε2": 18}, "dip_in_reflectance": {"wavelength_nm": 520, "reflectance_percent": 46}, "interband_ε2": {"0.5 eV": 29, "0.75 eV": 27, "1 eV": 19, "1.25 eV": 25, "1.5 eV": 23, "2 eV": 17, "3 eV": 24, "5 eV": 9.4}, "colour_CIELAB": {"L*": 74, "a*": 2, "b*": -2, "C*": 3}, "sunlight_absorbed_by_an_opaque_piece_percent": 46, "daylight_through_a_10_nm_film_percent": 25, "absorption_of_a_small_sphere_in_water_um2_per_um3": {"400 to 700 nm": 9.5, "700 to 1350 nm": 5.7}, "mean_interband_ε2_from_800_to_2500_nm": 24}, "structure": {"cell": {"a": 2.975}, "sites": [["V", "1a", 0, 0, 0], ["Mn", "1b", 0.5, 0.5, 0.5]], "relaxed_in": "r²SCAN", "starting_structure": "a measured one from the Crystallography Open Database"}, "ground_state": {"method": "r²SCAN", "program": "dft", "energy_above_hull_meV_per_atom": 0, "magnetic_order": "ferrimagnetic"}, "notes_on_the_results": {"notes": ["The mean ε₁ first rises through zero at 1.04 eV, but with an ε₂ of 21 that is too damped to count as a plasmon. The lowest zero that is sharp, or has little loss, is the plasmon at 12.65 eV.", "Up to 8 eV, the mean ε₂ of the transitions between bands has local peaks of 27 at 1.4 eV, 26 at 3.2 eV and 5.4 at 7.4 eV. It is already over 1 at 0.3 eV, the lowest energy that is looked at, so no onset is given. A clear window, in which it stays under 1 just above the plasmon, is looked for only where the plasmon lies under 5 eV.", "Between 0.5 and 5 eV, a small sphere of it in water absorbs with its most prominent peak at 1.04 eV, where its cross-section for each volume is 5.3 μm² per μm³ and ε is 0.19 + 21i. By 5 eV that cross-section has risen further, to 43. The sphere's plasmon needs ε₁ near −3.5 and a small ε₂.", "The remaining notes are on the crystal's structure and ground state.", "Its volume ends 8% larger than in the measured structure from which it began, which is beyond the usual error.", "Learned potentials relaxed some other structures of this formula and put them higher, and DFT didn't calculate them, so one may still be lower."]}, "run_times": {"this_property": ["r²SCAN single point with independent-particle optics (2 atoms, 8,788 k-points, 20 empty bands, spin-polarised): 5.4 min on 4 vCPUs (Intel Xeon)."]}}